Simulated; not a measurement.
{"formula": "CaYbAt4", "space_group": "P2/m", "property": "electric field gradients and quadrupole couplings", "method": {"name": "r²SCAN+rVV10", "program": "dft", "known_error": "In our tests on 74 crystals, 83 quadrupole couplings of various elements lay typically 10% from the measured ones, and within 25% four times in five, though small ones can be far off."}, "notes": ["The gradients are for atoms at rest. Vzz is the tensor's principal value of largest size. A coupling is the size of eQVzz/h, for the isotope's tabulated quadrupole moment Q (Stone, IAEA, INDC(NDS)-0833, 2021). A site's number counts its element's sites in the structure's order.", "Spin–orbit coupling is left out, which can move the gradients at and beside Yb and At. In our tests it moved some heavy elements' by next to nothing, and Bi's in Bi₂Se₃ by over half.", "We haven't compared a gradient at At1 and At2 with measurement, so the known error doesn't cover it.", "The remaining notes are on the crystal's structure and ground state.", "Nearly all the compounds of At from which the hull is built are copies of like elements' compounds, so a missing competing phase is likelier than usual.", "r²SCAN binds trivalent Yb too weakly, by about 0.6 eV for each Yb atom beyond its usual error, and divalent YbCl₂ by 0.4, in our tests against measurement. It also puts Yb's filled 4f levels too high, which narrows the gap of a compound of divalent Yb or closes it. Spin–orbit coupling, left out unless a result names it, is strong in At. In our r²SCAN tests it raised four astatides' formation energies by 0.2 eV per At atom, lowered KAtF₄'s by as much, and narrowed the astatides' gaps by up to 0.9 eV.", "The ground state's two gaps alone don't show whether spin–orbit coupling has inverted the bands.", "With spin–orbit coupling a gap in r²SCAN+rVV10 is usually too narrow, unless the bands are inverted, so it needn't be nearer the real one than the gap without."], "caution": "The crystal's structure or ground state is in some doubt; see the notes after the results.", "values": {"sites": {"Ca": {"Vzz_1e21_V_per_m2": -0.055, "asymmetry": 0.18, "Vzz_axis": "at 48° to its shortest bond (to At)", "isotope": "43Ca", "quadrupole_coupling_size_MHz": 0.054, "highest_NQR_line_MHz": 0.012}, "Yb": {"Vzz_1e21_V_per_m2": -0.43, "asymmetry": 0.25}, "At1": {"Vzz_1e21_V_per_m2": 2.05, "asymmetry": 0.48}, "At2": {"Vzz_1e21_V_per_m2": 2.79, "asymmetry": 0.37}}}, "structure": {"cell": {"a": 7.216, "b": 4.52, "c": 7.83, "beta": 90.01}, "sites": [["Ca", "1a", 0, 0, 0], ["Yb", "1f", 0, 0.5, 0.5], ["At", "2m", 0.2602, 0, 0.3346], ["At", "2n", 0.2607, 0.5, 0.8321]], "relaxed_in": "r²SCAN+rVV10", "starting_structure": "a guess, made by putting other elements into another crystal's structure, with its cell estimated from like compounds, by learned potentials and a fit to DFT's volumes"}, "ground_state": {"method": "r²SCAN+rVV10", "program": "dft", "energy_above_hull_meV_per_atom": 0, "magnetic_order": "none"}, "notes_on_the_results": {"notes": ["The remaining notes are on the crystal's structure and ground state.", "One compound that might be among its lowest competing phases, Yb₆At₁₃ (structure by analogy, space group P-1, with 38 atoms in its primitive cell), went uncalculated, so the energy above the hull may be too low.", "At its size, the gap in r²SCAN+rVV10 is typically 20 to 40% too narrow, by our tests, and can be under half the real one."]}, "run_times": {"this_property": ["r²SCAN+rVV10 single point with electric field gradients (6 atoms, 144 k-points): 56 s on 4 vCPUs (Intel Xeon)."]}}